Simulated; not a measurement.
{"step": "MoHCp(CO)3* + H* → MoH(CO)3* + CpH*", "covered_by": "H*, 20 in the cell, or 11.4 a nm²", "abbreviations": {"CpH": "cyclopentadiene, C5H6", "Cp": "cyclopentadienyl, C5H5"}, "face": "Mo(110)", "about": "Part of a network of reactions for the thermal atomic layer deposition of Mo on itself. The slab was cut from the crystal at rev-vdW-DF2's lattice (a = 3.149 Å), and is 6.7 Å thick, with its lowest 50% of atoms held. In rev-vdW-DF2's tests of this slab with Cl, CO and an adatom, a finer k-mesh than the energies' moved an energy of adsorption by up to 0.03 eV (1.5%), a wider cell (where the site was the same) by 0.02 eV (0.8%), and more held layers by 0.02 eV (0.9%), where the percentages are of those energies' mean size. ", "method": "Plane-wave PAW DFT in our DFT code. rev-vdW-DF2 made the structures and vibrations, from starts that learned potentials proposed, and r²SCAN+rVV10, optB88-vdW and RPBE are single points on those structures. optB88-vdW is close kin to rev-vdW-DF2, so their agreement shows little. RPBE has no dispersion, so it binds large fragments too weakly, to the slab and to each other. A star marks what is adsorbed. Energies are electronic, with no zero-point energy unless they say so. PET-MAD ran with D3 dispersion. The slab is Mo100, with its lowest 50 atoms held, in a cell of 1.75 nm² by 25 Å, with a dipole correction. Its k-mesh is 2×2 shifted for structures and 3×3 for energies, which are extrapolated from a Gaussian smearing of 0.2 eV. Each energy had a search for lower electronic states. rev-vdW-DF2's also tested for a magnet, and the other methods have spin only where it found one. In a bond or a structure the slab's atoms are marked (s) and the layer's (l), and z is from the slab's highest atom under the layer alone. Atoms count as bonded within 1.22 times the sum of their covalent radii plus 0.1 Å, and hollows of different stacking aren't told apart. Wavenumbers are with the slab held still, so by the reduced mass the stretch of a bond to one of its atoms is too low, by up to about half where that atom is much the lighter. The layer is held still too, so the stretch of a heavy atom's bond to one of its light atoms can be several times too low. The layer's copies are spectators, and whatever the equation names is added to them. Every structure has that same count, which stay whole on the slab but are arranged anew, and its energy is taken against the layer alone, as its own search arranged it, which needn't be the lowest way. What is added can squeeze the spectators into the rest of a small cell, which can cost more than on a wide face at this coverage. Only a metal atom that is added, bare or in a complex, may bond to spectators, and not if one of its ligands is their like. Any other bond to one counts as another species, and so as another step. Whether such a layer would form, or last at a process's temperature, isn't tested here. Each reactant and product is at its lowest found, in a cell of its own with the whole layer. But MoHCp(CO)3* was sought by landing the free molecule, so a lower form may lie behind a barrier. A path may pass through such a form, and the values still count from the given one.", "the_layer_alone_in_rev-vdW-DF2": {"copies_by_their_bonds": {"H to 3 Mo": 20}}, "search": "The learned potential PET-MAD began 64 scans, and refined the lowest. Another search began from a low pose of MoHCp(CO)3* that DFT had relaxed. DFT tried only the lowest few paths, and a lower one may exist. Moves between sites, of the spectators too, are taken to be faster than the step.", "known_errors": ["Against 15 barriers of small molecules on Ru, Rh, Ir and NiAl, derived from measurements (three are those of functionals that match molecular beams, one of them RPBE), the mean absolute error was 0.41 eV (46% of the mean size) in rev-vdW-DF2, 0.50 (55%) in r²SCAN+rVV10, 0.35 (39%) in optB88-vdW and 0.16 (18%) in RPBE. On average rev-vdW-DF2 put the 7 from the gas 0.56 eV (77%) too low, the 5 splittings on the surface 0.29 eV (31%) too low and the 3 recombinations 0.28 eV (22%) too high. In rev-vdW-DF2, 29 differences between them of over 0.2 eV (0.87 on average) were 58% off, and 86% had the right sign. So rev-vdW-DF2 missed our pass mark (0.2 eV and 25%, with differences under 50% off and 85% right in sign). RPBE met it. Trends between faces are barely tested. No measured case had a halogen, a precursor or a large ligand, or was on Mo or a silicide.", "In all 26 whole reactions that were checked against tabulated enthalpies (of metal halides, carbonyls and RuO₄), all four methods put the way from the gaseous precursor to the film too far uphill, by a mean 1.6 to 1.9 eV a molecule (47% to 57% of the mean size). Their spread doesn't show this error, and how it's shared among the steps is unknown.", "That check is of clean faces. Among spectators only two values were checked, water's binding among O on Ru and CO's barrier to burning among O on Rh (with 0.44 of a layer, against the measured 0.5), and the mean absolute error was 0.18 eV (20% of the mean size) in rev-vdW-DF2, 0.33 (37%) in r²SCAN+rVV10, 0.18 (21%) in optB88-vdW and 0.27 (30%) in RPBE. These are too few for a pass.", "A lower arrangement may exist. A fragment that is no step's reactant has seldom had such a start.", "Of 161 random states and tops on covered faces, a search twice as long from another seed found one lower by over 0.1 eV for 29 (18%), by 1.12 eV at most, and only a higher one for 25. It found one for 1 of the 2 that had none.", "In 14 random cases with no spin in the narrower cells, VASP's r²SCAN+rVV10 gave the saddles' heights over their two ends within 0.008 eV of this program's on average (1.0% of their mean size), and 0.04 eV at worst."], "outcome": "On the lowest proposed path DFT couldn't converge this step's saddle, so the barrier is only an estimate, which may be too high or too low. The top is no stationary point: DFT relaxed it with its reacting coordinates held where PET-MAD's path was highest, and with springs on any other bond within the adsorbate that was about to part. Its distances from the slab were held too, as a first relaxation slid away from that point or was otherwise unsound. ", "in_rev-vdW-DF2": {"apart": {"MoHCp(CO)3*": "Mo to 4 Mo; C to 3 Mo (×3); O to 1 Mo (×2); O to 2 Mo; H to 2 Mo", "H*": "H to 3 Mo"}, "at_the_top": {"bonds_to_the_slab_Å": {"Mo1–Mo(s)": [2.68, 2.96, 2.98, 3.45], "C2–Mo(s)": [2.52, 2.67], "C10–Mo(s)": [2.28], "C12–Mo(s)": [2.03, 2.29, 2.42, 2.67], "O13–Mo(s)": [2.18, 2.25], "H18–Mo(s)": [1.92]}, "own_bonds_Å": {"C2–C4": 1.42, "Mo1–C6": 2.43, "C4–C6": 1.42, "Mo1–C8": 2.58, "C6–C8": 1.5, "C2–C10": 1.47, "C8–C10": 1.52, "Mo1–C12": 2.22, "C12–O13": 1.34, "Mo1–C14": 2.03, "C14–O15": 1.16, "Mo1–C16": 2.01, "C16–O17": 1.16, "Mo1–H18": 1.81, "Mo1–H19": 1.97, "C8–H19": 1.17}, "bader_charge_e": -1.51, "bader_charges_e": {"Mo1": 1.03, "C2": -0.22, "C4": -0.04, "C6": -0.15, "C8": -0.03, "C10": -0.2, "C12": -0.17, "O13": -1.07, "C14": 0.79, "O15": -1.11, "C16": 0.88, "O17": -1.1}, "work_function_eV": {"the_layer_alone": 4.84, "with_it": 4.63}, "to_the_nearest_spectators_Å": ["H18–H(l) 2.16", "H5–H(l) 2.20", "C10–H(l) 2.38"]}}, "notes": ["Some of the clean face's values are from a cell of another width.", "The clean face's top is no saddle."], "doubts": ["Some of these results are doubtful; see the notes after them."], "notes_on_the_results": {"doubts": ["On PET-MAD 6 of 56 starts of MoHCp(CO)3* broke up, so it may split where it reaches the slab, as most of those starts put it in a ready hole in the layer. Its state is only the lowest that stayed whole.", "In rev-vdW-DF2 1 of 4 starts of MoHCp(CO)3* on the clean face didn't stay as they were. The lowest of those became MoCp(CO)3* + H*, 1.11 eV below the given state, which may be short-lived.", "On PET-MAD 49 of 112 starts of MoHCp(CO)3* on the clean face broke up, so it may split as it lands. Its state is only the lowest that stayed whole."]}, "run_times": ["a search for a fragment's layers with the learned potential PET-MAD (142 atoms): 2,122 s on 16 vCPUs (AMD EPYC).", "anneals by molecular dynamics, and relaxations with a learned potential, and not DFT (120 atoms): 104 s on one shared H100.", "relaxations with a learned potential, and not DFT (120 atoms): 1 s on one shared H100.", "rev-vdW-DF2 relaxation of a slab in our DFT code, 4 runs (120 atoms): 72 to 83 s each on 16 vCPUs (AMD EPYC).", "rev-vdW-DF2 single point on a slab in our DFT code, with a search for lower electronic states, 4 runs (120 to 139 atoms): 46 to 1,450 s each on 16 vCPUs (AMD EPYC, AMD EPYC 9755).", "a search for a fragment's poses with the learned potential PET-MAD (118 atoms): 1,747 s on 16 vCPUs (AMD EPYC).", "a search for a step's saddles with the learned potential PET-MAD, 3 runs (119 to 139 atoms): 3,943 to 6,778 s each on 16 vCPUs (AMD EPYC, Intel Xeon).", "a search for a fragment's poses among spectators with the learned potential PET-MAD (138 atoms): 1,315 s on 16 vCPUs (AMD EPYC).", "rev-vdW-DF2 search for a saddle and its ends in our DFT code, with the learned potential PET-MAD choosing the steps, 2 runs (139 atoms): 2,551 to 5,474 s each on 16 vCPUs (AMD EPYC, AMD EPYC 9755).", "r²SCAN+rVV10 single point on a slab in our DFT code, with a search for lower electronic states, 2 runs (120 to 139 atoms): 276 to 736 s each on 16 vCPUs (AMD EPYC, AMD EPYC 9755).", "optB88-vdW single point on a slab in our DFT code, with a search for lower electronic states, 2 runs (120 to 139 atoms): 72 to 366 s each on 16 vCPUs (AMD EPYC, AMD EPYC 9755).", "RPBE single point on a slab in our DFT code, with a search for lower electronic states, 2 runs (120 to 139 atoms): 81 to 241 s each on 16 vCPUs (AMD EPYC, AMD EPYC 9755).", "rev-vdW-DF2 relaxation of a held top in our DFT code, with the learned potential PET-MAD choosing the steps, 2 runs (139 atoms): 384 to 894 s each on 16 vCPUs (AMD EPYC, AMD EPYC 9755).", "rev-vdW-DF2 force constants of an adsorbate by finite differences in our DFT code, 4 runs (139 atoms): 2,042 to 2,906 s each on 16 vCPUs (AMD EPYC 9755)."]}